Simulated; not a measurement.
{"material": "amorphous Zr₈₆Hf₁₄ oxide", "nominal_atomic_percent": {"Hf": 4.67, "O": 66.67, "Zr": 28.67}, "how_its_cells_were_made": "The learned potential PET-MAD-S 1.6 cooled 6 melts of about 100 atoms (starting temperature 3600 to 4100 K) at 83 to 240 K/ps, with its pressure corrected to DFT's, to 45% of their starting temperature, and then to 300 K in a few ps. VASP, in r²SCAN+rVV10 without spin, then relaxed each glass's atoms and volume at 0 K. Springs kept the hot anions from pairing. So fast a quench leaves more disorder than a real glass has, and the composition may really crystallise or unmix.", "cell": "Number 6 of 6. One cell's values scatter about the glass's.", "atoms_in_the_cell": {"Hf": 5, "O": 66, "Zr": 28}, "structure": {"method": "A learned potential's quench, last relaxed in r²SCAN+rVV10 by our DFT code.", "cubic_cell_side_angstrom": 10.766, "positions_angstrom": {"Hf": [[7.88, 5.56, 6.32], [5.67, 8.73, 1.21], [8.22, 10.48, 0.5], [9.45, 4.97, 3.06], [10.15, 10.17, 5.78]], "O": [[9.92, 4.95, 6.68], [8.51, 9.28, 7.23], [7.37, 1.53, 10.41], [7.57, 9.18, 1.88], [8.94, 6.79, 2.37], [2.25, 6.0, 7.15], [0.48, 2.52, 1.15], [3.22, 0.72, 4.01], [3.08, 4.62, 10.73], [3.09, 8.67, 6.9], [3.38, 5.25, 2.52], [6.52, 9.77, 10.32], [5.43, 2.62, 5.23], [1.98, 0.09, 1.33], [2.58, 3.81, 4.91], [0.63, 8.32, 1.97], [5.36, 10.61, 5.74], [8.26, 4.55, 4.66], [10.55, 3.37, 3.89], [1.54, 1.13, 9.15], [9.45, 0.11, 9.58], [7.53, 9.89, 4.61], [9.41, 5.37, 10.72], [1.54, 6.72, 0.3], [4.82, 8.16, 5.2], [0.04, 6.97, 9.01], [2.88, 8.19, 9.53], [0.38, 9.64, 7.48], [8.5, 3.47, 1.98], [2.78, 2.7, 2.62], [6.12, 4.43, 10.3], [0.37, 5.3, 2.01], [6.07, 7.05, 0.05], [1.26, 9.6, 5.09], [6.35, 1.38, 8.08], [5.29, 10.3, 2.78], [9.91, 0.21, 1.53], [4.14, 9.96, 0.51], [10.62, 0.96, 4.42], [3.88, 3.13, 7.91], [4.68, 5.53, 4.9], [6.01, 7.46, 2.9], [7.86, 3.31, 7.09], [7.46, 7.29, 5.42], [0.88, 9.51, 10.12], [4.25, 6.06, 8.79], [2.34, 6.72, 4.76], [7.57, 1.05, 2.09], [10.65, 6.16, 4.45], [5.83, 7.75, 7.66], [9.76, 8.69, 4.46], [6.01, 5.13, 7.11], [9.61, 2.97, 9.2], [8.21, 6.15, 8.28], [9.12, 8.53, 10.66], [9.4, 1.1, 6.8], [5.75, 4.47, 2.17], [5.39, 2.14, 2.81], [8.16, 1.85, 4.41], [2.94, 8.76, 3.34], [2.29, 1.01, 6.38], [0.7, 3.03, 6.31], [3.96, 7.44, 1.36], [4.79, 1.83, 0.41], [3.92, 0.09, 8.53], [1.16, 4.31, 8.85]], "Zr": [[4.76, 5.5, 0.77], [6.64, 2.81, 1.2], [9.93, 4.93, 8.88], [9.84, 8.81, 8.79], [10.29, 6.98, 0.65], [2.02, 2.52, 7.85], [6.35, 0.81, 4.13], [4.08, 7.03, 3.51], [0.54, 0.76, 0.11], [9.41, 2.88, 5.71], [1.71, 1.94, 4.64], [6.32, 6.16, 9.06], [1.8, 4.09, 1.46], [5.67, 3.05, 7.1], [2.28, 6.08, 9.28], [1.15, 5.17, 5.66], [9.45, 1.77, 2.75], [4.16, 6.75, 6.67], [3.83, 0.77, 1.99], [8.42, 1.64, 8.53], [6.62, 9.04, 6.32], [7.92, 8.12, 3.53], [0.88, 7.99, 3.91], [3.41, 9.79, 5.17], [5.33, 0.54, 9.74], [2.28, 9.76, 8.42], [4.39, 3.8, 3.75], [2.32, 8.7, 0.75]]}}, "density": {"method": "The volume that VASP's r²SCAN+rVV10 gave after the learned potential's quench.", "known_error": "It was 4% from the measured density (root mean square) in 45 oxide glasses and dense films.", "g_per_cm3": 5.99}, "thermal_conductivity": {"method": "Calculated by the harmonic theory of Allen and Feldman, in r²SCAN+rVV10 without spin, by our plane-wave PAW DFT code. That relaxed the cell's atoms again at its volume, to 0.003 eV/Å, and found its force constants by perturbation theory, at 500 eV and Γ. They were interpolated to 4×4×4 wavevectors, with the long-ranged forces of the Born charges. A mode's diffusivity sums its couplings to the others by the heat flux, and we gave that sum's delta function a Gaussian's standard deviation of 1.1 meV, which is four spacings of the lower half of the modes. The modes have Bose–Einstein statistics, and the structure is frozen at every temperature. Anharmonicity, the long free paths of sound waves, any electrons' heat and a film's interfaces are left out.", "known_error": "It usually reads low, and it failed its check on films. For about 55 bulk oxide glasses at room temperature, it gave a median 0.8 of the measured value, and 0.65 to 1.1 for eight in ten. About a quarter of those were measured as diffusivities, which we multiplied by our own heat capacities. For 19 oxide and nitride films the median was 0.8 too, but that range was 0.5 to 1.6, and it predicted the changes between one laboratory's films no better than assuming none. In–Zn and In–Ga–Zn oxides read 0.45 to 0.75, and no oxide of Hf or Zr could be checked. Other temperatures are nearly unchecked, and the cold values can be much lower still, as Si₃N₄'s was at 100 K.", "at_300_k_w_per_m_k": 0.954, "along_x_y_and_z_at_300_k_w_per_m_k": [0.952, 0.89, 1.02], "by_temperature_w_per_m_k": {"100 K": 0.448, "150 K": 0.642, "200 K": 0.784, "250 K": 0.884, "300 K": 0.954, "400 K": 1.04, "500 K": 1.09, "600 K": 1.12}}, "dielectric_response": {"method": "Perturbation theory in r²SCAN+rVV10 by our DFT code, on a shifted 2×2×2 mesh, with the ions' part from the harmonic modes at Γ. One soft mode can dominate that part in a cell.", "known_error": "These weren't themselves checked against measurements. In 356 oxide cells both constants were a median 2% above those of a method in VASP, whose static constant erred by about 25% against measured oxides. That one was 1.6 to 1.8 times too high for five of nine films with much La or Zr, and only 0.4 to 0.6 of the four highest measured constants, those of Nb₂O₅, SrTa₂O₆, LaLuO₃ and a bismuth borate.", "electronic_dielectric_constant": 4.59, "static_dielectric_constant": 21.8, "mean_born_charges_e": {"Hf": 5.13, "O": -2.55, "Zr": 5.11}}, "notes_on_the_results": {"remarks": ["1 of the 6 melts showed Bragg peaks at first, and ended amorphous only when cooled again, faster."]}, "run_times": ["r²SCAN+rVV10 relaxation, perturbation theory with a field and Allen–Feldman sums in our DFT code (99 atoms): 523 s on 16 vCPUs (AMD EPYC)."]}